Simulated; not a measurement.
{"formula": "KBePO4", "space_group": "Pna2_1", "property": "point defect", "of": {"defect": "Ba on K's site"}, "method": {"name": "HSE06 supercell at one k-point, with the atoms held where r²SCAN left them after a search in PBEsol, and corrected for its size", "program": "VASP 6.6.1, with our DFT code for the band gap and the permittivities, and pydefect 0.10.1 for the correction"}, "notes": ["Charges from +1 to −1 were calculated, in a supercell of 56 atoms whose images lie 9.7 Å apart. There, at one mean-value k-point, away from Γ, VASP relaxed eleven defect structures with PBEsol, and then, with r²SCAN, the best at each charge that the defect held. A relaxation stops, often at its first step in the second functional, once it is predicted to gain under 4 meV more in the first or 8 meV in the second, and that gain is counted. One that runs out of steps may have up to 50 meV left. The size correction (after Kumagai and Oba) uses a static permittivity of 6.0 to 7.0 by axis.", "This Ba has its usual valence at a charge of +1, so at −1 the last electrons may be trapped on the host's atoms beside it. Only the nearest neighbours are listed, so longer bonds may be left out.", "The remaining notes are on the crystal's structure and ground state.", "The gap in r²SCAN is typically 20 to 30% too narrow, by our tests."], "caution": "Some of these results are doubtful; see the notes after them.", "values": {"host_band_gap_eV": 7.21, "stable_charges": null, "transition_levels": [{"charges": "+1/-1", "above_valence_band_eV": null, "below_conduction_band_eV": null}]}, "structure": {"cell": {"a": 8.342, "b": 8.503, "c": 4.93}, "sites": [["K", "4a", 0.0019, 0.2133, 0], ["Be", "4a", 0.1836, 0.4113, 0.5112], ["P", "4a", 0.191, 0.5813, 0.0126], ["O", "4a", 0.009, 0.5914, 0.0126], ["O", "4a", 0.241, 0.2388, 0.6096], ["O", "4a", 0.2474, 0.043, 0.2255], ["O", "4a", 0.2486, 0.4513, 0.2085]], "relaxed_in": "r²SCAN", "starting_structure": "a measured one from the Crystallography Open Database"}, "ground_state": {"method": "r²SCAN", "program": "our DFT code", "energy_above_hull_meV_per_atom": 0, "magnetic_order": "none"}, "notes_on_the_results": {"notes": ["VASP then ran HSE06 on three of the defect's structures and on the perfect cell, with the atoms held. Those are the states that were stable in r²SCAN or might become so, and the hybrid hasn't tested any other charge. The valence-band top is the perfect cell's highest level, moved by r²SCAN's step from its k-point to the true top, and the gap of 7.2 eV is HSE06's by our DFT code.", "As the Fermi level rises through the gap, the defect's charge seems to go from +1 to −1. (+1/−1) isn't settled: at a charge of 0, the study in r²SCAN, with self-interaction taken out, traps its electron, and the hybrid binds it less than that study does, and by under 0.6 eV if at all, on a structure from that study. Whatever that state's energy, the charges +1 and −1 cross 6.85 eV above the valence-band top and 0.35 eV below the conduction-band bottom, so the donor level is at least that deep. The charge of −1 may not be stable at all, since the state at a charge of 0 may lie lower.", "Counting from the valence-band top, the study from r²SCAN's energies, in the same gap, has (+1/0) at 5.91 eV. That study's energy at a charge of 0 isn't plain r²SCAN's, whose self-interaction tends to spread a carrier. The trapped electron's energy is taken from its orbital, as calculated in the same structure without that carrier. Not all of that study's levels are settled.", "At a charge of +1, it has 11 O at 2.72 to 3.28 Å and 1 Be at 3.36 Å, where K had 11 O at 2.73 to 3.37 Å and 1 Be at 3.31 Å. At a charge of −1, it has 8 O at 2.50 to 3.39 Å and 1 Be at 3.50 Å, where K had 10 O at 2.73 to 3.30 Å and 1 Be at 3.31 Å (of which 2 O are now 3.17 to 3.64 Å away).", "With self-interaction taken out, the study in r²SCAN traps an electron 1.30 eV from the conduction-band bottom, at a charge of 0. Methods can differ by half an eV or more on such a carrier, even on one structure.", "At a charge of −1 the extra electrons spread widely from each of the search's usual starting structures that settled in PBEsol, whose conduction band lies too low. So four distorted starting structures were relaxed again at a k-point where that band lies 0.74 eV higher. The lowest structure that kept those electrons localised was relaxed in r²SCAN at the usual k-point, and kept them there too.", "These further numbers aren't settled. A state at a charge of 0 isn't counted, since a carrier is bound less than in r²SCAN with its self-interaction taken out. If it is counted, then by HSE06's own states, at +1, 0 and −1, the metastable (+1/0) lies 0.04 eV below the conduction-band bottom.", "No starting structure put a second electron into the first one's distortion, so a state with two may lie lower than any here, which would deepen its level or add one.", "HSE06 often makes so wide a gap too narrow, by a few tenths of an eV or, in the widest, by over 2 eV, so levels may lie further from one edge or both than is given, and one just inside the true gap may be missed."], "on_the_method": {"known_error": "Twenty donors' levels were 0.13 eV from measured ones on average, but the eight deeper than 0.1 eV were 0.3 off and the worst 1.2."}}, "run_times": {"this_property": ["Our DFT code, r²SCAN single point (28 atoms, 24 k-points): 12 s on 4 vCPUs (AMD EPYC).", "Our DFT code, HSE06 single point (28 atoms, 16 k-points): 62 s on 16 vCPUs (AMD EPYC).", "Our DFT code, r²SCAN single point with band energies (28 atoms, 54 k-points, bands at 4 k-points): 21 s on 4 vCPUs (AMD EPYC).", "Our DFT code, r²SCAN DFPT Γ-point phonons, permittivity and Born charges with their ground state (28 atoms, 24 k-points, further k-points of its own for the field's response): 67 s on 16 vCPUs (AMD EPYC).", "pydefect, finite-size charge corrections, 23 runs: 2 to 3 s each on 4 vCPUs, summing to 54 s.", "Its runs, timed or not, include those on the perfect crystal, and the semilocal search for the defect's structures."]}}